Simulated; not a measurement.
{"formula": "C5H4MnN2O5", "space_group": "P2_1", "property": "band gap", "method": {"name": "HSE06, without phonons or spin–orbit coupling", "program": "dft", "known_error": "In our tests on eight chalcogenides of divalent manganese, HSE06 missed the measured gap by 0.3 eV on average, and was about 1 eV too narrow in the one oxide."}, "notes": ["HSE06's band edges were sought on its k-mesh, at points where the ground state's bands lie at or near their edges, and where its own levels pointed to a narrower gap. So a place that symmetry doesn't fix is usually taken from those bands, and is only rough.", "Excitations within a partly filled d shell can absorb light far below this gap.", "Coordinates of k are in the reciprocal axes of the conventional cell.", "The remaining notes are on the crystal's structure and ground state.", "r²SCAN+rVV10 can choose the wrong magnetic order, or give one to a crystal that really has none."], "structure": {"cell": {"a": 7.035, "b": 7.152, "c": 7.728, "beta": 117.66}, "sites": [["Mn", "2a", 0.2183, -0.002, 0.3438], ["C", "2a", 0.0667, 0.3241, 0.044], ["C", "2a", 0.1184, 0.7422, 0.6193], ["C", "2a", 0.147, 0.8213, 0.9644], ["C", "2a", 0.2211, 0.7885, 0.8292], ["C", "2a", 0.4916, 0.8503, 0.1183], ["O", "2a", 0.0657, 0.1718, 0.4623], ["O", "2a", 0.0778, 0.3928, 0.8994], ["O", "2a", 0.2295, 0.2571, 0.1918], ["O", "2a", 0.231, 0.7757, 0.5328], ["O", "2a", 0.4559, 0.5325, 0.4479], ["N", "2a", 0.3177, 0.8616, 0.1418], ["N", "2a", 0.4394, 0.8099, 0.9316], ["H", "2a", 0.3552, 0.6127, 0.4688], ["H", "2a", 0.3447, 0.3654, 0.7693], ["H", "2a", 0.3747, 0.4299, 0.3621], ["H", "2a", 0.4531, 0.2929, 0.1228]], "relaxed_in": "r²SCAN+rVV10", "starting_structure": "a measured one from the Crystallography Open Database"}, "values": {"band_gap_eV": 3.51, "gap_type": "indirect", "valence_top_at": "zone-boundary point k = (0, 0.5, 0)", "conduction_bottom_at": "zone-boundary point k = (0.5, 0, −0.5)", "least_direct_gap_eV": 3.55, "least_direct_gap_at": "near k = (0.49, 0.19, −0.14)"}, "ground_state": {"method": "r²SCAN+rVV10", "program": "dft", "energy_above_hull_meV_per_atom": 126, "band_gap_eV": 1.85, "magnetic_order": "antiferromagnetic"}, "run_times": {"this_property": ["HSE06 single point with band energies (34 atoms, 3×3×3 k-mesh, bands at 11 k-points, spin-polarised): 2.3 min on 16 vCPUs (AMD EPYC)."]}}